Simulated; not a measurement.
{"step": "CH3CHC* → CH2CHC* + H*", "face": "δ-Ni₂Si(100)", "about": "Part of a network of reactions for the thermal atomic layer deposition of Ni2Si on itself. The slab was cut from the crystal at rev-vdW-DF2's lattice (a = 5.016, b = 3.715, c = 7.040 Å), and is 6.9 Å thick, with its lowest 44% of atoms held and Ni outermost. In rev-vdW-DF2 it had the lowest surface energy, by only 1 to 3%, of 57 endings of 9 low-index faces that aren't polar, each in its smallest cell, at chemical potentials midway between those of the film's equilibria with its two neighbouring solids. In rev-vdW-DF2's tests of this slab with Cl, CO and an adatom, a finer k-mesh than the energies' moved an energy of adsorption by up to 0.007 eV (0.5%), a wider cell (where the site was the same) by 0.009 eV (0.7%), and more held layers by 0.07 eV (5.0%), where the percentages are of those energies' mean size. The film is taken to be this form of the crystal, though it may grow in another, or be amorphous.", "method": "Plane-wave PAW DFT in our DFT code. rev-vdW-DF2 made the structures and vibrations, from starts that learned potentials proposed, and r²SCAN+rVV10, optB88-vdW and RPBE are single points on those structures. optB88-vdW is close kin to rev-vdW-DF2, so their agreement shows little, and RPBE has no dispersion, so it binds large fragments too weakly. A star marks what is adsorbed. Each fragment is alone in its cell on a clean face, where a film that grows is crowded and rough. Energies are electronic, with no zero-point energy unless they say so. The slab is Ni48Si24, with its lowest 32 atoms held, in a cell of 1.05 nm² by 22.5 Å, with a dipole correction. Its k-mesh is 2×2 shifted for structures and 3×3 for energies, which are extrapolated from a Gaussian smearing of 0.2 eV. Each energy had a search for lower electronic states. rev-vdW-DF2's also tested for a magnet, and the other methods have spin only where it found one. Wavenumbers are with the slab held still, so by the reduced mass the stretch of a bond to one of its atoms is too low, by up to about half where that atom is much the lighter. Reactants and products are each at their lowest found, and apart, from runs that aren't among those timed here. Atoms count as bonded within 1.22 times the sum of their covalent radii plus 0.1 Å, and hollows of different stacking aren't told apart.", "search": "The learned potential PET-MAD began 18 scans and 40 guesses with the bonds half made, and refined the lowest, which it also tried at 24 other places. Another learned potential climbed from 32 copies of the lowest tops. DFT tried 4 of the lowest paths, and a lower one may exist. Moves between sites and conformers are taken to be faster than the step. One calculator jumped between all these structures, which is the likely cause of any warning on its trajectory's energy.", "known_errors": ["Against 15 barriers of small molecules on Ru, Rh, Ir and NiAl, derived from measurements (three are those of functionals that match molecular beams, one of them RPBE), the mean absolute error was 0.41 eV (46% of the mean size) in rev-vdW-DF2, 0.50 (55%) in r²SCAN+rVV10, 0.35 (39%) in optB88-vdW and 0.16 (18%) in RPBE. On average rev-vdW-DF2 put the 7 from the gas 0.56 eV (77%) too low, the 5 splittings on the surface 0.29 eV (31%) too low and the 3 recombinations 0.28 eV (22%) too high. In rev-vdW-DF2, 29 differences between them of over 0.2 eV (0.87 on average) were 58% off, and 86% had the right sign. So rev-vdW-DF2 missed our pass mark (0.2 eV and 25%, with differences under 50% off and 85% right in sign). RPBE met it. Trends between faces are barely tested. No measured case had a halogen, a precursor or a large ligand, or was on Mo or a silicide.", "A random 162 steps were searched again on PET-MAD alone, about three times as hard and from another seed. In rev-vdW-DF2 its top was over 0.1 eV lower (about 14% of a typical barrier) in 24, and that much higher in 11. Only 10 of the lower ones were converged saddles that lead to the products, and those were at most 0.5 eV lower.", "As a test of the program alone, VASP made r²SCAN+rVV10 single points on the same structures for 1099 steps of smaller fragments without spin. Its barriers differed from our DFT code's by a mean 0.004 eV (0.6% of their mean size), and by at most 0.03."], "outcome": "The top is a saddle that was converged on DFT's forces, with a negative curvature along its mode. DFT relaxations from its two sides gave the structures before and after it. Those could stop at 0.05 eV/Å, so either may be a shelf and no true minimum.", "top_above_the_reactants_eV": {"rev-vdW-DF2": 0.94, "r²SCAN+rVV10": 0.9, "optB88-vdW": 1.03, "RPBE": 1.14, "range": "0.24 eV, 24% of their mean size (0.13 eV without RPBE)"}, "reaction_energy_eV": {"rev-vdW-DF2": 0.27, "r²SCAN+rVV10": 0.2, "optB88-vdW": 0.34, "RPBE": 0.41, "range": "0.21 eV, 69% of their mean size (0.14 eV without RPBE)", "signs": "agree"}, "rates": {"about": "By transition-state theory, at kT/h over the highest in free energy of the top and the two sides, with no tunnelling, diffusion or count of equivalent paths. Where two fragments meet, a constant is per site, and is to be multiplied by both coverages. The adsorbate's atoms vibrate harmonically on a rigid slab, with imaginary modes and those under 50 cm⁻¹ raised to that, which understates the entropy of what is loosely bound.", "°C": [200, 300, 400], "forward": {"rev-vdW-DF2_zero_point_change_to_the_top_eV": -0.13, "rev-vdW-DF2_prefactor_over_the_top_at_300_°C_per_s": "1.7e+12", "log10_rate_constant_per_s": {"rev-vdW-DF2": [3.5, 5.1, 6.2], "r²SCAN+rVV10": [4.0, 5.5, 6.5], "optB88-vdW": [2.6, 4.3, 5.5], "RPBE": [1.4, 3.3, 4.7], "range": [2.6, 2.2, 1.8], "range_without_RPBE": [1.4, 1.2, 1.0]}}, "backward": {"rev-vdW-DF2_zero_point_change_to_the_top_eV": -0.01, "rev-vdW-DF2_prefactor_over_the_top_at_300_°C_per_s": "6.2e+12", "log10_rate_constant_per_s": {"rev-vdW-DF2": [5.7, 6.9, 7.8], "r²SCAN+rVV10": [5.4, 6.7, 7.7], "optB88-vdW": [5.5, 6.8, 7.7], "RPBE": [5.1, 6.5, 7.4], "range": [0.6, 0.4, 0.4], "range_without_RPBE": [0.3, 0.2, 0.1]}}}, "in_rev-vdW-DF2": {"apart": {"CH3CHC*": "C to 3 Ni and 1 Si; C to 1 Ni", "CH2CHC*": "C to 3 Ni and 1 Si; C to 1 Ni (×2)", "H*": "H to 2 Ni"}, "along_the_path": {"before": {"eV_against_the_top_on_the_structures_mesh": -0.93, "parting_C4–H5_Å": 1.1, "bonded": "C to 3 Ni and 1 Si; C to 1 Ni"}, "top": {"eV_against_the_top_on_the_structures_mesh": 0.0, "parting_C4–H5_Å": 1.74, "bonded": "C to 3 Ni and 1 Si; C to 1 Ni (×2); H to 1 Ni"}, "after": {"eV_against_the_top_on_the_structures_mesh": -0.34, "parting_C4–H5_Å": 2.84, "bonded": "C to 3 Ni and 1 Si; C to 1 Ni (×2); H to 2 Ni"}}, "at_the_top": {"bonds_to_the_slab_Å": {"C1–Ni(s)": [1.88, 2.13, 2.14], "C1–Si(s)": [1.88], "C2–Ni(s)": [2.02], "C4–Ni(s)": [2.06], "H5–Ni(s)": [1.52]}, "own_bonds_Å": {"C1–C2": 1.42, "C2–H3": 1.1, "C2–C4": 1.43, "C4–H6": 1.09, "C4–H7": 1.09}, "bader_charge_e": -1.03, "bader_charges_e": {"C1": -0.99, "C2": -0.06, "H3": 0.06, "C4": -0.09, "H5": -0.07, "H6": 0.07, "H7": 0.05}, "work_function_eV": {"clean": 4.95, "with_it": 4.34}, "d_band_centre_of_the_bonded_atoms_when_clean_eV": -1.52, "largest_move_of_a_slab_atom_Å": 0.25, "wavenumbers_cm-1": "721i 111 196 278 337 374 422 480 589 827 898 993 1017 1149 1205 1359 1429 1752 3014 3024 3109", "structure_Å": "C1 0.00 0.00 0.60; C2 -0.87 0.20 1.71; H3 -1.42 -0.65 2.11; C4 -1.17 1.52 2.20; H5 -2.25 2.35 1.13; H6 -0.38 2.28 2.20; H7 -1.89 1.60 3.02; Ni(s) -0.88 -0.71 -1.20; Si(s) 0.81 0.99 -0.78; Ni(s) -1.65 1.30 0.21; Ni(s) 1.15 -1.37 0.03"}}, "run_times": ["a search for a fragment's poses with the learned potential PET-MAD (79 atoms): 346 s on 16 vCPUs (AMD EPYC).", "a search for a step's saddles with the learned potential PET-MAD (79 atoms): 510 s on 16 vCPUs (AMD EPYC).", "rev-vdW-DF2 search for a saddle and its ends in our DFT code, with the learned potential PET-MAD choosing the steps, 2 runs (79 atoms): 424 to 454 s each on 16 vCPUs (AMD EPYC).", "rev-vdW-DF2 relaxation of a slab in our DFT code (72 atoms): 23 s on 16 vCPUs (AMD EPYC).", "rev-vdW-DF2 single point on a slab in our DFT code, with a search for lower electronic states, 3 runs (72 to 79 atoms): 21 to 247 s each on 16 vCPUs (AMD EPYC).", "r²SCAN+rVV10 single point on a slab in our DFT code, with a search for lower electronic states, 2 runs (72 to 79 atoms): 89 to 108 s each on 16 vCPUs (AMD EPYC).", "optB88-vdW single point on a slab in our DFT code, with a search for lower electronic states, 2 runs (72 to 79 atoms): 32 to 39 s each on 16 vCPUs (AMD EPYC).", "RPBE single point on a slab in our DFT code, with a search for lower electronic states, 2 runs (72 to 79 atoms): 25 to 26 s each on 16 vCPUs (AMD EPYC).", "searches for saddles and their ends with a learned potential, and not DFT (79 atoms): 24 s on one shared H100.", "rev-vdW-DF2 force constants of an adsorbate by finite differences in our DFT code, 2 runs (79 atoms): 211 to 351 s each on 16 vCPUs (AMD EPYC)."]}